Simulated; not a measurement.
{"material": "amorphous Nb₀.₉Hf₀.₁O₂.₄₅ on monolayer MoS₂", "family": "amorphous insulators on monolayer channels", "design": {"channel": "MoS2", "host": "Nb", "guest": "Hf", "share": 0.1, "nitrogen": 0}, "what": "one periodic stack of amorphous Nb₀.₉Hf₀.₁O₂.₄₅ and monolayer MoS₂, with two interfaces", "formula": "Hf3Mo12Nb28H8O80S24", "method": "A stack is periodic, with one perfect trigonal prismatic sheet of 12 formula units between the two faces of a film of the insulator. The film was melted and quenched alone by the learned potential PET-MAD, with every mass set to 25 u, and four hydrogens on each face, which extra anions balance (two H₂O in an oxide). Restraints kept it within 21 Å, the anions apart, and each hydrogen on an anion near its face. That potential, with D3's dispersion, laid the sheet on the film and set the stack's height. Then r²SCAN+rVV10 relaxed its atoms for up to about eight steps at Γ, and r²SCAN at one other k-point lined up the sheet and the film's middle by the potentials at their atoms. The insulator's edges are medians over 6 cells of the glass alone, which PET-MAD quenched and r²SCAN relaxed. They are from PBE0 with 1/ε∞ of exact exchange, in one snapshot of PET-MAD's zero-point and 300 K vibrations. The sheet is cut from the 2H crystal, as r²SCAN+rVV10 relaxes that. Its edges are the free sheet's in HSE06, each moved as spin–orbit coupling moves r²SCAN's. The code is our DFT code, but for the crystal, the spin–orbit shifts and the glass's ε∞, which are VASP's.", "check_against_measurements": {"summary": "This method failed its check, against 20 barriers for holes by photoemission on MoS₂ and WS₂ of one or more layers. A change of insulator was 1.31 eV off (root mean square), where 0.5 was allowed and predicting no change gives 1.28. The values were 1.0 eV off, and the worst, one each of TiO₂ and ZnO, 2.5 eV. Three changes of channel on silica were 0.95 eV off, against 0.57. Six conduction edges by internal photoemission were from 0.4 eV too low to 1.4 eV too high. These figures are from before hydrogen was tethered to the anions in the melt. The channel's gap, which the barrier for electrons subtracts, is unchecked, as are the density, the permittivity and the bonds.", "properties": {}}, "caveats": ["The barriers rest on the dipoles of the film's faces, which the potential and the assumed amount of hydrogen set, and the standard errors leave that out. The potential feels no long-range field, and nothing keeps a film unpolarised. So a stack's barriers are for the film's middle, between faces whose own can differ by 2 eV. An insulator that is grown on a sheet may meet it quite differently, and its screening of the sheet's gap isn't included.", "A stack has a gap if r²SCAN gives it over 0.3 eV at its one k-point. The others are averaged in, and the mean is unsound if they are the majority.", "By our own rule, a cell is partly crystallised if its cations' strongest Bragg peak is over half a perfect crystal's. Glassy ones have 0.15 to 0.4 of it, and some lie between.", "The hybrid's gaps of these glasses can miss those of real films by about 2 eV either way. Silica's is 9.9 eV against a measured 8.9 (Afanas'ev and Stesmans, 2000).", "The quick quench leaves defects in some films, such as molecules of water, or silicon with under four anions."], "this_stack": {"electron_barrier_ev": -0.023, "hole_barrier_ev": 3.291, "r2scan_gap_at_one_k_point_ev": 1.134}, "mean_of_all_stacks": {"electron_barrier_ev": 0.423, "hole_barrier_ev": 2.842, "percent_with_a_gap": 100.0}, "partly_crystallised": false, "strongest_bragg_peak_of_the_cations": 0.281, "closest_pair_across_without_hydrogen": {"atoms": "S–O", "angstrom": 2.78}, "hydrogens_on_no_anion": 0, "oxygens_with_two_or_more_hydrogens": 1, "quench_ps": 14.4, "structure_from_learned_potential": {"lattice_angstrom": [[11.0, 0.0, 0.0], [-5.5, 9.526, 0.0], [0.0, 0.0, 27.247]], "sites_fractional": [["Mo", 0.174, 0.6615, 0.0545], ["S", 0.8404, 0.3269, 0.9975], ["S", 0.8387, 0.326, 0.1111], ["Mo", 0.3403, 0.9942, 0.0547], ["S", 0.0073, 0.6614, 0.9974], ["S", 0.0068, 0.6626, 0.1109], ["Mo", 0.1748, 0.1611, 0.055], ["S", 0.84, 0.8274, 0.9981], ["S", 0.8412, 0.8266, 0.1122], ["Mo", 0.3416, 0.4937, 0.0549], ["S", 0.0074, 0.1601, 0.9983], ["S", 0.0085, 0.162, 0.1122], ["Mo", 0.5075, 0.8269, 0.0552], ["S", 0.1745, 0.4942, 0.9979], ["S", 0.1743, 0.4947, 0.1114], ["Mo", 0.5067, 0.3273, 0.0549], ["S", 0.1743, 0.995, 0.9977], ["S", 0.1737, 0.9943, 0.1118], ["Mo", 0.674, 0.6605, 0.0551], ["S", 0.3407, 0.3273, 0.9979], ["S", 0.3409, 0.3275, 0.1122], ["Mo", 0.8416, 0.9937, 0.0557], ["S", 0.5078, 0.6608, 0.998], ["S", 0.5077, 0.6605, 0.1122], ["Mo", 0.6731, 0.1597, 0.0546], ["S", 0.3416, 0.8279, 0.9978], ["S", 0.3399, 0.8277, 0.1118], ["Mo", 0.8399, 0.494, 0.0545], ["S", 0.5068, 0.1607, 0.9975], ["S", 0.5068, 0.1609, 0.1118], ["Mo", 0.0075, 0.8285, 0.0544], ["S", 0.673, 0.4941, 0.9978], ["S", 0.6739, 0.4938, 0.1118], ["Mo", 0.007, 0.3269, 0.0547], ["S", 0.676, 0.9934, 0.9989], ["S", 0.674, 0.9944, 0.1124], ["O", 0.7327, 0.7264, 0.2806], ["Nb", 0.8185, 0.0563, 0.5371], ["Nb", 0.815, 0.9371, 0.7662], ["O", 0.5252, 0.4399, 0.4374], ["O", 0.4783, 0.2523, 0.7393], ["O", 0.9825, 0.0465, 0.5085], ["O", 0.8309, 0.3242, 0.2883], ["O", 0.7142, 0.0083, 0.6469], ["Nb", 0.0773, 0.9834, 0.6575], ["O", 0.2017, 0.5005, 0.5775], ["O", 0.2279, 0.1632, 0.2844], ["O", 0.97, 0.4841, 0.1993], ["O", 0.2711, 0.6866, 0.364], ["Nb", 0.3769, 0.0515, 0.7163], ["O", 0.7902, 0.75, 0.7864], ["O", 0.2927, 0.4481, 0.3524], ["Nb", 0.1473, 0.0788, 0.7797], ["O", 0.2277, 0.3863, 0.6723], ["O", 0.9301, 0.9747, 0.4193], ["O", 0.7119, 0.9928, 0.3714], ["O", 0.2612, 0.3032, 0.5746], ["O", 0.5087, 0.7417, 0.4212], ["Nb", 0.638, 0.269, 0.7764], ["O", 0.6745, 0.0947, 0.5513], ["O", 0.391, 0.0293, 0.5503], ["Nb", 0.884, 0.7039, 0.5865], ["O", 0.6904, 0.7919, 0.7078], ["O", 0.7902, 0.046, 0.2855], ["Nb", 0.788, 0.192, 0.6803], ["O", 0.2025, 0.6756, 0.261], ["O", 0.8914, 0.6855, 0.5196], ["O", 0.6918, 0.7254, 0.4677], ["O", 0.5018, 0.7205, 0.6184], ["Nb", 0.985, 0.4906, 0.2682], ["O", 0.3041, 0.4229, 0.8694], ["Nb", 0.297, 0.9216, 0.6108], ["Nb", 0.101, 0.0772, 0.3371], ["Nb", 0.8237, 0.6743, 0.3322], ["O", 0.9745, 0.8994, 0.32], ["O", 0.5546, 0.3411, 0.5707], ["Hf", 0.3142, 0.5931, 0.2992], ["Nb", 0.327, 0.7369, 0.4266], ["O", 0.1977, 0.0803, 0.393], ["O", 0.9546, 0.3053, 0.6538], ["O", 0.831, 0.0887, 0.7293], ["O", 0.4259, 0.7941, 0.514], ["O", 0.6993, 0.2511, 0.3787], ["O", 0.6761, 0.4546, 0.793], ["Hf", 0.8348, 0.201, 0.3426], ["O", 0.2003, 0.0679, 0.846], ["Nb", 0.6559, 0.4303, 0.6311], ["O", 0.6892, 0.628, 0.6066], ["O", 0.081, 0.8484, 0.5994], ["Nb", 0.3622, 0.214, 0.5593], ["O", 0.5776, 0.2182, 0.4681], ["O", 0.7122, 0.0057, 0.473], ["O", 0.4485, 0.0097, 0.6555], ["O", 0.6656, 0.9184, 0.8052], ["Nb", 0.1541, 0.389, 0.3999], ["Nb", 0.3794, 0.6634, 0.5639], ["O", 0.9421, 0.721, 0.3937], ["Nb", 0.6916, 0.827, 0.64], ["O", 0.2795, 0.7539, 0.5956], ["O", 0.9689, 0.0392, 0.8081], ["O", 0.8613, 0.5369, 0.6081], ["O", 0.1329, 0.2512, 0.4422], ["Nb", 0.3432, 0.3524, 0.7098], ["O", 0.6288, 0.1859, 0.8373], ["O", 0.531, 0.0603, 0.7521], ["O", 0.7178, 0.7658, 0.3678], ["Nb", 0.6913, 0.8644, 0.3091], ["O", 0.7628, 0.892, 0.5701], ["O", 0.0225, 0.1918, 0.3495], ["O", 0.4535, 0.5593, 0.5275], ["Nb", 0.9854, 0.6936, 0.4562], ["O", 0.2894, 0.5342, 0.4472], ["O", 0.2368, 0.2748, 0.7735], ["Hf", 0.5287, 0.0329, 0.4967], ["Nb", 0.1152, 0.0678, 0.461], ["O", 0.4763, 0.3813, 0.6586], ["O", 0.25, 0.9735, 0.7698], ["O", 0.0985, 0.8887, 0.4707], ["O", 0.3596, 0.8652, 0.8324], ["O", 0.1369, 0.6645, 0.4569], ["O", 0.937, 0.6238, 0.2945], ["O", 0.2935, 0.1698, 0.4956], ["Nb", 0.113, 0.3199, 0.6068], ["O", 0.0017, 0.9616, 0.7255], ["Nb", 0.6731, 0.5915, 0.7506], ["O", 0.964, 0.2347, 0.5618], ["Nb", 0.5539, 0.9814, 0.8398], ["Nb", 0.7408, 0.8861, 0.4243], ["O", 0.2472, 0.1394, 0.7031], ["O", 0.7023, 0.5025, 0.3592], ["O", 0.053, 0.126, 0.634], ["Nb", 0.6637, 0.3634, 0.4196], ["O", 0.4772, 0.521, 0.7442], ["O", 0.4099, 0.9282, 0.4363], ["O", 0.9835, 0.3757, 0.3858], ["O", 0.884, 0.8434, 0.6413], ["O", 0.8246, 0.4879, 0.4502], ["O", 0.1096, 0.436, 0.2875], ["O", 0.5775, 0.9545, 0.9001], ["O", 0.7916, 0.2997, 0.7409], ["O", 0.6821, 0.281, 0.6531], ["O", 0.7367, 0.5479, 0.6954], ["O", 0.3883, 0.5143, 0.251], ["O", 0.5042, 0.7845, 0.2973], ["O", 0.2655, 0.0943, 0.6126], ["Nb", 0.5008, 0.5826, 0.4607], ["O", 0.2037, 0.9024, 0.6783], ["H", 0.2252, 0.7719, 0.2629], ["H", 0.2785, 0.2621, 0.2764], ["H", 0.0559, 0.5235, 0.1806], ["H", 0.4842, 0.5489, 0.2415], ["H", 0.2981, 0.5057, 0.8632], ["H", 0.2874, 0.378, 0.8377], ["H", 0.301, 0.8869, 0.8111], ["H", 0.1515, 0.0833, 0.8725]]}, "structure_after_r2scan": {"lattice_angstrom": [[11.0, 0.0, 0.0], [-5.5, 9.526, 0.0], [0.0, 0.0, 27.247]], "sites_fractional": [["Mo", 0.178, 0.6695, 0.0475], ["S", 0.844, 0.3349, 0.9902], ["S", 0.8432, 0.3347, 0.1044], ["Mo", 0.3445, 0.0021, 0.0476], ["S", 0.0113, 0.6693, 0.99], ["S", 0.0112, 0.6699, 0.1045], ["Mo", 0.1784, 0.1695, 0.048], ["S", 0.8441, 0.8363, 0.9906], ["S", 0.8449, 0.835, 0.1053], ["Mo", 0.3451, 0.5023, 0.0479], ["S", 0.0112, 0.1684, 0.9907], ["S", 0.0122, 0.17, 0.1055], ["Mo", 0.5117, 0.8358, 0.0479], ["S", 0.1782, 0.5022, 0.9905], ["S", 0.1773, 0.5025, 0.1049], ["Mo", 0.5113, 0.3356, 0.0478], ["S", 0.178, 0.003, 0.9903], ["S", 0.1779, 0.002, 0.1049], ["Mo", 0.6778, 0.6689, 0.0478], ["S", 0.3449, 0.3358, 0.9906], ["S", 0.3452, 0.3358, 0.1053], ["Mo", 0.8453, 0.0026, 0.0486], ["S", 0.5113, 0.6692, 0.9905], ["S", 0.5116, 0.669, 0.1052], ["Mo", 0.6776, 0.1686, 0.0479], ["S", 0.3453, 0.8357, 0.9903], ["S", 0.3444, 0.8356, 0.105], ["Mo", 0.8446, 0.5023, 0.0474], ["S", 0.5113, 0.1687, 0.9903], ["S", 0.5106, 0.1684, 0.105], ["Mo", 0.0112, 0.8359, 0.0475], ["S", 0.6775, 0.5023, 0.9904], ["S", 0.6784, 0.5022, 0.1051], ["Mo", 0.0107, 0.3352, 0.0476], ["S", 0.6803, 0.0033, 0.9917], ["S", 0.6778, 0.0023, 0.1057], ["O", 0.7201, 0.7197, 0.2857], ["Nb", 0.809, 0.0546, 0.5384], ["Nb", 0.8005, 0.927, 0.7643], ["O", 0.5278, 0.443, 0.4403], ["O", 0.4765, 0.2458, 0.7469], ["O", 0.9526, 0.0354, 0.5009], ["O", 0.8405, 0.3295, 0.2909], ["O", 0.7272, 0.0143, 0.6416], ["Nb", 0.0781, 0.9844, 0.6596], ["O", 0.1946, 0.5011, 0.5767], ["O", 0.2237, 0.1479, 0.2917], ["O", 0.9706, 0.4901, 0.1988], ["O", 0.2674, 0.6667, 0.3701], ["Nb", 0.3675, 0.0475, 0.7231], ["O", 0.7848, 0.7396, 0.783], ["O", 0.2965, 0.4442, 0.3519], ["Nb", 0.1381, 0.0832, 0.7817], ["O", 0.2356, 0.4, 0.6727], ["O", 0.9457, 0.9834, 0.411], ["O", 0.7198, 0.9962, 0.3764], ["O", 0.266, 0.3097, 0.5785], ["O", 0.5188, 0.7491, 0.426], ["Nb", 0.6323, 0.2491, 0.7834], ["O", 0.6758, 0.1081, 0.5503], ["O", 0.3934, 0.0305, 0.5542], ["Nb", 0.893, 0.6978, 0.5896], ["O", 0.6956, 0.8062, 0.7039], ["O", 0.7852, 0.0433, 0.2892], ["Nb", 0.7846, 0.1845, 0.6775], ["O", 0.1982, 0.681, 0.2694], ["O", 0.8932, 0.6737, 0.5236], ["O", 0.707, 0.7316, 0.4699], ["O", 0.499, 0.7052, 0.6203], ["Nb", 0.9912, 0.4947, 0.2669], ["O", 0.3132, 0.4183, 0.8668], ["Nb", 0.303, 0.9245, 0.6149], ["Nb", 0.0921, 0.0667, 0.3428], ["Nb", 0.8222, 0.6735, 0.3329], ["O", 0.9691, 0.8908, 0.3214], ["O", 0.5554, 0.342, 0.5734], ["Hf", 0.3146, 0.5919, 0.3008], ["Nb", 0.3324, 0.7355, 0.4311], ["O", 0.2026, 0.0774, 0.3974], ["O", 0.9569, 0.3078, 0.6556], ["O", 0.8195, 0.081, 0.729], ["O", 0.411, 0.7832, 0.5149], ["O", 0.7067, 0.2513, 0.3822], ["O", 0.6813, 0.4379, 0.8027], ["Hf", 0.8418, 0.2051, 0.3439], ["O", 0.203, 0.0976, 0.8469], ["Nb", 0.6545, 0.426, 0.6344], ["O", 0.695, 0.6271, 0.611], ["O", 0.0889, 0.8373, 0.6024], ["Nb", 0.3614, 0.2155, 0.5626], ["O", 0.5688, 0.2192, 0.4689], ["O", 0.7, 0.0029, 0.4745], ["O", 0.4483, 0.0173, 0.6622], ["O", 0.6468, 0.8949, 0.802], ["Nb", 0.1646, 0.3959, 0.4011], ["Nb", 0.3754, 0.6568, 0.5651], ["O", 0.945, 0.7155, 0.3955], ["Nb", 0.6904, 0.8163, 0.6364], ["O", 0.303, 0.7634, 0.6038], ["O", 0.9562, 0.0284, 0.8075], ["O", 0.8619, 0.53, 0.6137], ["O", 0.1364, 0.253, 0.4432], ["Nb", 0.3391, 0.3545, 0.7119], ["O", 0.6297, 0.161, 0.8426], ["O", 0.5085, 0.0402, 0.7611], ["O", 0.7223, 0.7693, 0.3729], ["Nb", 0.6873, 0.8647, 0.3149], ["O", 0.7401, 0.8807, 0.5662], ["O", 0.0282, 0.1956, 0.3485], ["O", 0.4642, 0.5647, 0.5309], ["Nb", 0.9856, 0.6886, 0.4578], ["O", 0.3008, 0.5341, 0.4503], ["O", 0.2181, 0.2791, 0.7715], ["Hf", 0.5261, 0.0394, 0.4966], ["Nb", 0.1123, 0.0667, 0.4608], ["O", 0.474, 0.3708, 0.6626], ["O", 0.2313, 0.9697, 0.7741], ["O", 0.0852, 0.8848, 0.4741], ["O", 0.3392, 0.8486, 0.8377], ["O", 0.1404, 0.6651, 0.4601], ["O", 0.9278, 0.6193, 0.2944], ["O", 0.2817, 0.1621, 0.501], ["Nb", 0.1106, 0.3205, 0.6089], ["O", 0.9977, 0.9611, 0.7243], ["Nb", 0.6702, 0.5643, 0.759], ["O", 0.9677, 0.2288, 0.5633], ["Nb", 0.5371, 0.955, 0.8414], ["Nb", 0.7569, 0.8959, 0.4288], ["O", 0.2481, 0.1424, 0.7064], ["O", 0.7016, 0.5006, 0.3628], ["O", 0.0607, 0.134, 0.6376], ["Nb", 0.6669, 0.3662, 0.4194], ["O", 0.4812, 0.5152, 0.7474], ["O", 0.4084, 0.9269, 0.4371], ["O", 0.9942, 0.3811, 0.3865], ["O", 0.8912, 0.8516, 0.6352], ["O", 0.826, 0.4851, 0.4522], ["O", 0.116, 0.4361, 0.2821], ["O", 0.563, 0.9142, 0.8992], ["O", 0.7716, 0.278, 0.7416], ["O", 0.6806, 0.2749, 0.6527], ["O", 0.7292, 0.5316, 0.7006], ["O", 0.4037, 0.5369, 0.2513], ["O", 0.5004, 0.7882, 0.3055], ["O", 0.2622, 0.0927, 0.6148], ["Nb", 0.5125, 0.5893, 0.4638], ["O", 0.2014, 0.9049, 0.682], ["H", 0.2172, 0.7759, 0.2722], ["H", 0.2788, 0.2451, 0.2819], ["H", 0.0397, 0.4929, 0.176], ["H", 0.4981, 0.5662, 0.2413], ["H", 0.289, 0.4892, 0.8741], ["H", 0.2783, 0.3874, 0.834], ["H", 0.2842, 0.8746, 0.8166], ["H", 0.1689, 0.1209, 0.876]]}, "definitions": "The barrier for holes is the channel's valence edge less the insulator's, and that for electrons is the insulator's conduction edge less the channel's. By our own rule, the glass's valence edge passes over one filled level for every 20 anions, which in oxides usually puts it 0.2 to 0.7 eV under the highest, and with nitrogen can put it further. Its conduction edge passes over up to as many empty levels that are spread over fewer than ten atoms.", "run_times": ["r²SCAN and HSE06 on the channel in our DFT code, 2 runs (3 to 12 atoms): 8 to 30 s each on 16 vCPUs (AMD EPYC, Intel Xeon).", "melt, quench and vibrations of the glass with PET-MAD, 6 runs (100 atoms): 1,700 to 2,120 s each on 4 vCPUs (AMD EPYC).", "r²SCAN relaxation of the glass in our DFT code, 6 runs (100 atoms): 446 to 1,122 s each on 16 vCPUs (AMD EPYC, Intel Xeon).", "levels of the glass in our DFT code, once with HSE06 and twice with dielectric-dependent PBE0, 6 runs (100 atoms): 338 to 763 s each on 16 vCPUs (AMD EPYC, Intel Xeon).", "melt and quench of the film with PET-MAD, 16 runs (119 atoms): 1,902 to 2,332 s each on 4 vCPUs (AMD EPYC).", "relaxation of the sheet on the film with PET-MAD and D3, 16 runs (155 atoms): 272 to 881 s each on 4 vCPUs (AMD EPYC, Intel Xeon).", "r²SCAN+rVV10 relaxation of the stack in our DFT code, 16 runs (155 atoms): 71 to 237 s each on 16 vCPUs (AMD EPYC, Intel Xeon)."]}